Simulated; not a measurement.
{"step": "Al(CH3CH(CH2)CH3)2(hfac)* → Al(CH3CH(CH2)CH3)(hfac)* + CH3CH(CH2)CH3*", "abbreviations": {"CH3CH(CH2)CH3": "isobutyl, C4H9", "hfac": "hexafluoroacetylacetonate, C5HO2F6"}, "face": "η₂-CuAl(001)", "about": "Part of a network of reactions for the thermal atomic layer deposition of CuAl on itself. The slab was cut from the crystal at rev-vdW-DF2's lattice (a = 12.064, b = 4.085, c = 6.914 Å), and is 11.3 Å thick, with its lowest 70% of atoms held and Al and Cu outermost. That cell is monoclinic, with β = 124.9°. In rev-vdW-DF2 it had the lowest surface energy of 43 endings of 6 low-index faces that aren't polar, each in its smallest cell, at chemical potentials midway between those of the film's equilibria with its two neighbouring solids. In rev-vdW-DF2's tests of this slab with Cl, CO and an adatom, a finer k-mesh than the energies' moved an energy of adsorption by up to 0.02 eV (1.6%), a wider cell (where the site was the same) by 0.01 eV (1.1%), and more held layers by 0.05 eV (3.6%), where the percentages are of those energies' mean size. The film is taken to be this form of the crystal, though it may grow in another, or be amorphous.", "method": "Plane-wave PAW DFT in our DFT code. rev-vdW-DF2 made the structures and vibrations, from starts that learned potentials proposed, and r²SCAN+rVV10, optB88-vdW and RPBE are single points on those structures. optB88-vdW is close kin to rev-vdW-DF2, so their agreement shows little, and RPBE has no dispersion, so it binds large fragments too weakly. A star marks what is adsorbed. Each fragment is alone in its cell on a clean face, where a film that grows is crowded and rough. Energies are electronic, with no zero-point energy unless they say so. The slab is Al72Cu66, with its lowest 96 atoms held, in a cell of 1.48 nm² by 32.5 Å, with a dipole correction. Its k-mesh is 2×2 shifted for structures and 3×3 shifted for energies, which are extrapolated from a Gaussian smearing of 0.2 eV. Each energy had a search for lower electronic states. rev-vdW-DF2's also tested for a magnet, and the other methods have spin only where it found one. Wavenumbers are with the slab held still, so by the reduced mass the stretch of a bond to one of its atoms is too low, by up to about half where that atom is much the lighter. Reactants and products are each at their lowest found, and apart, from runs that aren't among those timed here. Free molecules and solids were relaxed in rev-vdW-DF2 too, in cells and meshes of their own, and each method has one cutoff for them and the slab. Atoms count as bonded within 1.22 times the sum of their covalent radii plus 0.1 Å, and hollows of different stacking aren't told apart.", "search": "The learned potential PET-MAD began 18 scans and 40 guesses with the bonds half made, and refined the lowest, which it also tried at 24 other places. Another learned potential climbed from 32 copies of the lowest tops. DFT tried 4 of the lowest paths, and a lower one may exist. Moves between sites and conformers are taken to be faster than the step. One calculator jumped between all these structures, which is the likely cause of any warning on its trajectory's energy.", "known_errors": ["Against 15 barriers of small molecules on Ru, Rh, Ir and NiAl, derived from measurements (three are those of functionals that match molecular beams, one of them RPBE), the mean absolute error was 0.41 eV (46% of the mean size) in rev-vdW-DF2, 0.50 (55%) in r²SCAN+rVV10, 0.35 (39%) in optB88-vdW and 0.16 (18%) in RPBE. On average rev-vdW-DF2 put the 7 from the gas 0.56 eV (77%) too low, the 5 splittings on the surface 0.29 eV (31%) too low and the 3 recombinations 0.28 eV (22%) too high. In rev-vdW-DF2, 29 differences between them of over 0.2 eV (0.87 on average) were 58% off, and 86% had the right sign. So rev-vdW-DF2 missed our pass mark (0.2 eV and 25%, with differences under 50% off and 85% right in sign). RPBE met it. Trends between faces are barely tested. No measured case had a halogen, a precursor or a large ligand, or was on Mo or a silicide.", "In all 26 whole reactions that were checked against tabulated enthalpies (of metal halides, carbonyls and RuO₄), all four methods put the way from the gaseous precursor to the film too far uphill, by a mean 1.6 to 1.9 eV a molecule (47% to 57% of the mean size). Their spread doesn't show this error, and how it's shared among the steps is unknown.", "A random 162 steps were searched again on PET-MAD alone, about three times as hard and from another seed. In rev-vdW-DF2 its top was over 0.1 eV lower (about 14% of a typical barrier) in 24, and that much higher in 11. Only 10 of the lower ones were converged saddles that lead to the products, and those were at most 0.5 eV lower.", "As a test of the program alone, VASP made r²SCAN+rVV10 single points on the same structures for 1099 steps of smaller fragments without spin. Its barriers differed from our DFT code's by a mean 0.004 eV (0.6% of their mean size), and by at most 0.03."], "outcome": "The top is a saddle that was converged on DFT's forces, with a negative curvature along its mode. DFT relaxations from its two sides gave the structures before and after it. Those could stop at 0.05 eV/Å, so either may be a shelf and no true minimum. The Al–C distance is already 2.85 Å in the minimum before this saddle, which is past what counts as a bond. ", "top_above_the_reactants_eV": {"rev-vdW-DF2": 0.13, "r²SCAN+rVV10": 0.16, "optB88-vdW": 0.12, "RPBE": 0.22, "range": "0.10 eV, 63% of their mean size (0.04 eV without RPBE)"}, "top_above_the_free_molecule_eV": {"rev-vdW-DF2": -2.89, "r²SCAN+rVV10": -3.12, "optB88-vdW": -3.26, "RPBE": -0.34, "range": "2.92 eV, 122% of their mean size (0.37 eV without RPBE)", "signs": "agree"}, "reaction_energy_eV": {"rev-vdW-DF2": -0.8, "r²SCAN+rVV10": -0.77, "optB88-vdW": -0.77, "RPBE": -0.9, "range": "0.13 eV, 16% of their mean size (0.03 eV without RPBE)", "signs": "agree"}, "rates": {"about": "By transition-state theory, at kT/h over the highest in free energy of the top and the two sides, with no tunnelling, diffusion or count of equivalent paths. Where two fragments meet, a constant is per site, and is to be multiplied by both coverages. The adsorbate's atoms vibrate harmonically on a rigid slab, with imaginary modes and those under 50 cm⁻¹ raised to that, which understates the entropy of what is loosely bound.", "°C": [200, 300, 400], "forward": {"rev-vdW-DF2_zero_point_change_to_the_top_eV": -0.01, "rev-vdW-DF2_prefactor_over_the_top_at_300_°C_per_s": "3.2e+12", "log10_rate_constant_per_s": {"rev-vdW-DF2": [11.2, 11.5, 11.6], "r²SCAN+rVV10": [10.9, 11.2, 11.4], "optB88-vdW": [11.4, 11.6, 11.7], "RPBE": [10.2, 10.6, 10.9], "range": [1.2, 1.0, 0.8], "range_without_RPBE": [0.5, 0.4, 0.3]}}, "backward": {"rev-vdW-DF2_zero_point_change_to_the_top_eV": 0.03, "rev-vdW-DF2_prefactor_over_the_top_at_300_°C_per_s": "1.5e+12", "log10_rate_constant_per_s": {"rev-vdW-DF2": [2.0, 3.7, 5.0], "r²SCAN+rVV10": [2.0, 3.8, 5.0], "optB88-vdW": [2.4, 4.1, 5.3], "RPBE": [-0.1, 2.0, 3.5], "range": [2.5, 2.1, 1.8], "range_without_RPBE": [0.4, 0.4, 0.3]}}, "from_the_gas": {"about": "Of an ideal gas that is trapped at every collision, and then either leaves or takes this step, on 15 sites a nm².", "collisions_per_site_and_s_at_10_Pa": [4300.0, 3900.0, 3600.0], "log10_chance_per_collision": {"rev-vdW-DF2": [0.0, 0.0, 0.0], "r²SCAN+rVV10": [0.0, 0.0, 0.0], "optB88-vdW": [0.0, 0.0, 0.0], "RPBE": [-4.5, -5.1, -5.4], "range": [4.5, 5.1, 5.4], "range_without_RPBE": [0.0, 0.0, 0.0]}}}, "in_rev-vdW-DF2": {"apart": {"Al(CH3CH(CH2)CH3)2(hfac)*": "O to 1 Al (×2); C to 1 Al", "Al(CH3CH(CH2)CH3)(hfac)*": "Al to 2 Al and 1 Cu; O to 1 Al (×2); C to 1 Al", "CH3CH(CH2)CH3*": "C to 1 Al"}, "along_the_path": {"before": {"eV_against_the_top_on_the_structures_mesh": -0.17, "parting_Al1–C2_Å": 2.85, "bonded": "Al to 1 Al and 1 Cu; C to 1 Al (×2); O to 1 Al (×2)"}, "top": {"eV_against_the_top_on_the_structures_mesh": 0.0, "parting_Al1–C2_Å": 3.02, "bonded": "Al to 1 Al and 1 Cu; C to 1 Al (×2); O to 1 Al (×2)"}, "after": {"eV_against_the_top_on_the_structures_mesh": -0.29, "parting_Al1–C2_Å": 3.26, "bonded": "Al to 2 Al and 1 Cu; C to 1 Al (×2); O to 1 Al (×2)"}}, "at_the_top": {"bonds_to_the_slab_Å": {"Al1–Cu(s)": [2.6], "Al1–Al(s)": [2.73], "C2–Al(s)": [2.04], "O28–Al(s)": [1.87], "C29–Al(s)": [2.18], "O33–Al(s)": [1.94]}, "own_bonds_Å": {"C2–C5": 1.55, "C5–C7": 1.53, "C5–C11": 1.52, "Al1–C15": 1.98, "C15–C18": 1.54, "C18–C20": 1.53, "C18–C24": 1.53, "Al1–O28": 1.89, "O28–C29": 1.45, "C29–C30": 1.48, "C30–C32": 1.34, "Al1–O33": 1.93, "C32–O33": 1.4, "C32–C34": 1.5, "C34–F35": 1.36, "C34–F36": 1.36, "C34–F37": 1.35, "C29–C38": 1.52, "C38–F39": 1.36, "C38–F40": 1.37, "C38–F41": 1.36}, "bader_charge_e": -2.04, "bader_charges_e": {"Al1": 2.08, "C2": -0.65, "C5": 0.09, "C7": 0.03, "C11": -0.0, "C15": -0.65, "C18": 0.08, "C20": 0.01, "C24": 0.03, "O28": -1.43, "C29": 0.03, "C30": -0.01, "C32": 0.45, "O33": -1.42, "C34": 1.73, "F35": -0.64, "F36": -0.62, "F37": -0.63, "C38": 1.68, "F39": -0.63, "F40": -0.67, "F41": -0.64}, "work_function_eV": {"clean": 4.1, "with_it": 4.32}, "d_band_centre_of_the_bonded_atoms_when_clean_eV": -3.42, "largest_move_of_a_slab_atom_Å": 0.67, "wavenumbers_cm-1": "130i 27 38 41 48 50 53 63 68 73 75 81 94 110 127 138 152 159 164 191 201 226 237 243 269 272 278 289 298 304 324 333 352 358 367 379 401 407 418 449 472 489 493 504 527 532 566 593 616 631 646 678 685 737 781 800 803 841 865 897 908 923 924 932 936 946 993 1000 1033 1038 1048 1055 1061 1066 1093 1126 1130 1143 1156 1172 1173 1183 1207 1261 1289 1292 1301 1306 1309 1316 1345 1357 1363 1365 1391 1423 1430 1431 1436 1445 1447 1450 1453 1629 2817 2851 2887 2897 2909 2919 2928 2934 2946 2954 2963 2969 2982 2990 2993 3001 3005 3006 3100", "structure_Å": "Al1 0.00 0.00 2.11; C2 -1.13 2.78 2.47; H3 -2.23 2.72 2.57; H4 -0.82 1.83 2.92; C5 -0.61 3.89 3.43; H6 -0.12 3.38 4.28; C7 -1.79 4.69 3.99; H8 -1.45 5.50 4.65; H9 -2.38 5.14 3.17; H10 -2.47 4.04 4.56; C11 0.45 4.81 2.83; H12 1.30 4.23 2.44; H13 0.00 5.42 2.02; H14 0.84 5.53 3.57; C15 -0.54 -0.34 3.99; H16 0.37 -0.76 4.45; H17 -0.78 0.58 4.56; C18 -1.70 -1.34 4.12; H19 -1.56 -2.16 3.38; C20 -3.04 -0.67 3.81; H21 -3.88 -1.39 3.86; H22 -3.24 0.13 4.54; H23 -3.05 -0.22 2.81; C24 -1.73 -1.98 5.51; H25 -0.79 -2.51 5.72; H26 -1.86 -1.21 6.28; H27 -2.56 -2.71 5.60; O28 0.95 -1.56 1.62; C29 2.29 -1.94 2.02; C30 2.95 -0.86 2.78; H31 3.76 -1.16 3.45; C32 2.64 0.45 2.75; O33 1.64 1.00 1.94; C34 3.25 1.46 3.69; F35 3.71 2.56 3.04; F36 2.31 1.91 4.57; F37 4.27 0.94 4.40; C38 2.18 -3.16 2.91; F39 1.49 -2.96 4.07; F40 1.54 -4.20 2.29; F41 3.42 -3.60 3.27; Al(s) 0.22 -1.59 -0.10; Cu(s) -1.73 0.01 0.16; Al(s) -1.07 2.60 0.44; Al(s) 3.51 -2.34 0.26; Al(s) 2.31 1.45 0.18"}}, "notes": ["Whatever has over nine atoms other than H is in a wider cell than the rest. Each energy is taken against its own cell's clean slab.", "No barrier was sought between the gas and its adsorbed state."], "run_times": ["a search for a fragment's poses with the learned potential PET-MAD (179 atoms): 2,893 s on 16 vCPUs (AMD EPYC).", "a search for a step's saddles with the learned potential PET-MAD (179 atoms): 3,857 s on 16 vCPUs (Intel Xeon).", "rev-vdW-DF2 search for a saddle and its ends in our DFT code, with the learned potential PET-MAD choosing the steps, 4 runs (179 atoms): 754 to 11,807 s each on 16 vCPUs (AMD EPYC, Intel Xeon).", "rev-vdW-DF2 relaxation of a slab in our DFT code (138 atoms): 83 s on 16 vCPUs (AMD EPYC).", "rev-vdW-DF2 single point on a slab in our DFT code, with a search for lower electronic states, 2 runs (138 atoms): 90 to 784 s each on 16 vCPUs (AMD EPYC).", "r²SCAN+rVV10 single point on a slab in our DFT code, with a search for lower electronic states, 2 runs (138 to 179 atoms): 339 to 383 s each on 16 vCPUs (AMD EPYC).", "optB88-vdW single point on a slab in our DFT code, with a search for lower electronic states, 2 runs (138 to 179 atoms): 152 to 186 s each on 16 vCPUs (AMD EPYC, Intel Xeon).", "RPBE single point on a slab in our DFT code, with a search for lower electronic states, 2 runs (138 to 179 atoms): 117 to 159 s each on 16 vCPUs (AMD EPYC, Intel Xeon).", "searches for saddles and their ends with a learned potential, and not DFT (179 atoms): 22 s on one shared H100.", "a run of our DFT code that needed more memory (179 atoms): 361 s on 16 vCPUs (Intel Xeon).", "rev-vdW-DF2 single point on a slab in our DFT code, with a search for lower electronic states (179 atoms): 373 s on 32 vCPUs (AMD EPYC).", "rev-vdW-DF2 force constants of an adsorbate by finite differences in our DFT code, 7 runs (179 atoms): 1,328 to 3,512 s each on 16 vCPUs (AMD EPYC, Intel Xeon)."]}